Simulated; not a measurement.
{"what": "Modifying a surface, as before an etch: added H, on bare HfN(100)", "coverage": "1 H atom in the cell, which is 1.2 per nm², or 1/8 for each (1×1) cell of the unreconstructed face", "series": "The coverage changes, through 1, 2, 4, 6, 8, 12, 16 and 24 in the cell.", "method": "Plane-wave PAW DFT in our DFT code, with a smooth cutoff centred on 570 eV, a shifted 4×4 mesh, a dipole correction, and Gaussian smearing of 0.2 eV, extrapolated to zero. Slabs and gases were relaxed in r²SCAN+rVV10. RPBE and rev-vdW-DF2 are single points on the r²SCAN+rVV10 structures and lattice, and of those only rev-vdW-DF2 has dispersion. The cell keeps the untreated lattice, so a modified layer can be strained. Energies have no zero-point, thermal or spin–orbit terms, and none is a barrier. Each slab's energy had a search for lower electronic states, spin-polarised ones included. Each gas is the lowest of a few shapes, in each functional's own lowest spin, which needn't be the measured ground state.", "starting_surface": "Hf₃₂N₃₂, over 81.5 Å². The slab was cut from the bulk crystal, with 4 atomic layers. The lowest 2 are held at the bulk's places.", "search": "Basin hopping with short anneals, on the learned potentials PET-MAD-XS and PET-MAD-S (1.6), which have no spin, tried 6,291 structures, with the added atoms on the surface, in its bonds and beneath it. The lowest structures with other added elements were also tried here, first on a learned potential. The surface's own atoms could move, but none was added or lost. A structure didn't count if a molecule had come off (but for a hydride that hydrogen bonds hold), if two like added atoms had bonded, if one lay among the held atoms, or if it stood over 6 Å above the starting top. DFT calculated 3 of them and relaxed 1, with PET-MAD-S choosing the optimiser's steps. DFT ranked them without spin, apart from the few that had a search for lower states. The lowest in this cell needn't be the real surface's form, nor one that it can reach.", "known_errors": "This surface's values haven't been checked against measurements. On elemental metals, r²SCAN+rVV10 overbound 14 measured adatoms by a mean 12% of their bonds (0.41 eV), and RPBE erred by 5%. Against nine measured enthalpies of reactions among main-group gases, the bare electronic energies were off by a mean 2% (0.16 eV) in r²SCAN+rVV10, 8% in RPBE, 5% in rev-vdW-DF2 and 2% in HSE06. Against four of tungsten's fluorides, which also lack spin–orbit coupling, r²SCAN+rVV10 overbound by a mean 7% (0.9 eV). Removal energies haven't been checked against measurements, and aren't etch rates. They can jump by several eV between coverages, with how well the hole heals. Of about 1,600 whose remaining atoms another calculation also reached, a fifth were over 10% lower with the rest in its lowest known form. RPBE's removal energies can be far below the others'. In one test each on Si, TiN and HfO₂, relaxing the slabs in RPBE at its own volume raised them by 1, 5 and 19% (up to 0.65 eV), which closed under a fifth of that difference. A second search, twice as hard and from another seed, ended over 0.05 eV a cell above or below the first in 3 of 78 plain overlayers, and in 33 of 76 rebuilt layers. Those 33 differed by a median 3% of the mean reaction energy (0.04 eV), and four by over 10%. On the same structures and one k-point, VASP differed from our DFT code by a mean 0.7% in both 173 reaction energies (0.01 eV) and 100 removal energies (0.03 eV).", "lowest_structure_in_r²SCAN+rVV10": "The added atoms lie on the surface, and break none of its back bonds.", "reaction_energies_eV (negative is downhill)": [{"reaction": "1/2 H₂(g) → H(surface)", "mean_from_the_starting_surface": {"r²SCAN+rVV10": -0.6, "RPBE": -0.37, "rev-vdW-DF2": -0.39}, "methods_on_its_sign": "they agree"}, {"reaction": "H(g) → H(surface)", "mean_from_the_starting_surface": {"r²SCAN+rVV10": -2.93, "RPBE": -2.66, "rev-vdW-DF2": -2.82}, "methods_on_its_sign": "they agree"}], "taking_off_an_atom": {"about": "The energy to take one atom of the surface into the gas, alone or with ligands from within 5 Å. PET-MAD-S ranked up to 12 unlike atoms that have enough within that reach, mostly with only their own and the nearest others, and DFT relaxed what the easiest of those left behind. That had no further search, so each value is an upper bound on its reaction's energy in this cell. A lone atom was taken from a modified site. Bonds and moves are net changes, since a like atom can drop into the hole. Only these products were tried.", "from_this_surface": [{"leaves_as": "HfH(g)", "its_unpaired_electrons_in_r²SCAN+rVV10": 1, "energy_eV": {"r²SCAN+rVV10": 8.77, "RPBE": 7.5, "rev-vdW-DF2": 8.66}, "methods_on_the_sign": "they agree", "bonds_cut": {"Hf–N": 5}, "its_ligands": "It had 1 of its 1 ligand already.", "atoms_tried": 2, "largest_move_of_the_rest_Å": 0.13}], "from_the_starting_surface": [{"leaves_as": "Hf(g)", "its_unpaired_electrons_in_r²SCAN+rVV10": 2, "energy_eV": {"r²SCAN+rVV10": 8.68, "RPBE": 7.59, "rev-vdW-DF2": 8.72}, "methods_on_the_sign": "they agree", "bonds_cut": {"Hf–N": 5}, "atoms_tried": 1, "largest_move_of_the_rest_Å": 0.16}]}, "the_modified_layer": {"about": "All in r²SCAN+rVV10, as means over each group. For the surface's own atoms, two numbers are the values before and after the modification. Bonds are judged by distance. A back bond joins two of the starting surface's atoms, other than H and terminal groups, and counts as broken once it's 25% longer or another atom has gone into it. ICOHP (more negative for a stronger covalent bond, and not a bond energy) and the bond order ICOBI come from our DFT code's own, still provisional projection, and compare only between bonds of the same elements. Bader's charges are left out where their basins are in doubt. Löwdin's depend on the projection, and show only trends.", "added_atoms": [{"atoms": "1 H, bonded to 1 Hf", "height_over_those_Å": 1.9, "Bader_charge_e": -0.62, "Löwdin_charge_e": -0.35, "H–Hf": {"length_Å": 1.899, "ICOHP_eV": -3.88, "ICOBI": 0.7}}], "lowest_and_highest_added_atom_over_the_starting_top_Å": [1.98, 1.98], "mean_distance_to_the_nearest_like_added_atom_Å": {"H": 9.03}, "the_surface's_atoms": [{"atoms": "1 Hf, bonded to 1 H of the added atoms", "rise_Å": 0.24, "Bader_charge_e": [2.04, 2.22], "change_of_Löwdin_charge_e": 0.05, "back_bonds_an_atom": {"before": 5.0, "kept": 5.0}, "kept_back_bonds": {"to": "N", "length_Å": [2.238, 2.287], "ICOHP_eV": [-4.08, -3.63], "ICOBI": [0.586, 0.507]}}], "broken_back_bonds_in_the_cell": 0}, "levels_eV": {"work_function_before_and_after": {"r²SCAN+rVV10": [2.45, 3.0], "RPBE": [2.22, 2.85], "rev-vdW-DF2": [2.84, 3.39]}, "its_change": {"r²SCAN+rVV10": 0.54, "RPBE": 0.63, "rev-vdW-DF2": 0.55}}, "other_structures": {"others_that_r²SCAN+rVV10_relaxed_to_within_0.01_to_0.2_eV_a_cell": 0}, "structure": {"about": "Relaxed in r²SCAN+rVV10, in Cartesian Å, and without its 32 deepest atoms.", "cell": [[9.03, 0.0, 0.0], [0.0, 9.03, 0.0], [0.0, 0.0, 26.0]], "added": ["H 9.03 4.51 10.82"], "others": ["Hf 0.00 4.51 8.92", "N 2.25 0.00 8.84", "N 4.52 2.26 8.84", "N 6.78 0.00 8.84", "N 4.52 6.77 8.84", "N 6.77 4.52 8.80", "N 0.00 2.25 8.80", "N 0.00 6.78 8.80", "N 2.26 4.52 8.80", "Hf 2.26 6.78 8.68", "Hf 2.26 2.25 8.68", "Hf 6.77 6.78 8.68", "Hf 6.77 2.25 8.68", "Hf 4.52 0.00 8.68", "Hf 0.00 0.00 8.68", "Hf 4.52 4.52 8.68", "N 0.00 4.52 6.55", "N 0.00 0.00 6.55", "N 4.52 4.52 6.55", "N 2.26 6.77 6.55", "N 2.26 2.26 6.55", "N 6.78 6.77 6.55", "N 6.78 2.26 6.55", "N 4.52 0.00 6.54", "Hf 6.78 0.00 6.51", "Hf 4.52 6.77 6.51", "Hf 2.25 0.00 6.51", "Hf 4.52 2.26 6.51", "Hf 6.80 4.52 6.51", "Hf 0.00 6.74 6.51", "Hf 0.00 2.29 6.51", "Hf 2.23 4.52 6.51"]}, "run_times": ["r²SCAN+rVV10 relaxation of the starting surface in our DFT code, with other functionals' single points (64 atoms): 7,246 s on 16 vCPUs (Intel Xeon).", "r²SCAN+rVV10 relaxations of a gas in our DFT code, with other functionals' single points, 4 runs (1 to 2 atoms): 29 to 1,340 s each on 8 vCPUs (AMD EPYC, AMD EPYC 9755, Intel Xeon).", "relaxations with the treatment undone, on the learned potential PET-MAD-S (1.6): 29 s on 32 vCPUs (AMD EPYC 9755).", "r²SCAN+rVV10 relaxations of the surfaces that products leave behind, in our DFT code, with other functionals' single points, 2 runs (63 atoms): 1,274 to 1,961 s each on 32 vCPUs (AMD EPYC, Intel Xeon 6975P-C).", "basin hopping on the learned potentials PET-MAD-XS and PET-MAD-S (1.6), 2 runs (65 atoms): 529 to 641 s each on 16 vCPUs (AMD EPYC).", "r²SCAN+rVV10 relaxations of a coverage's candidates in our DFT code, with other functionals' single points (65 atoms): 2,075 s on 32 vCPUs (AMD EPYC 9755).", "relaxations with a learned potential, and not DFT (65 atoms): 1 s on one shared H100.", "a look for atoms to remove, on the learned potential PET-MAD-S (1.6): 25 s on 32 vCPUs (AMD EPYC 9755)."]}